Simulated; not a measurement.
{"formula": "YNiAl4Ge2", "space_group": "R-3m", "property": "surface energy and work function", "of": {"face": "(1 0 -1 4)", "termination": "Al, with Al at 0.21 Å and Ge at 0.65 Å beneath it as cut"}, "method": {"name": "r²SCAN on a slab", "program": "dft", "known_error": "In our r²SCAN tests, work functions were 0.2 eV too low on average and up to 0.7 (37 faces of 16 crystals), and five elements' mean surface energies within 21% of measurement; compounds' are untested."}, "notes": ["The slab has no spin, so any moment that Ni would take up at the face is left out.", "The surface stress is rough: in our test on one face of a metal, it went from 0.8 to 1.9 N/m with the mesh and the thickness.", "The cut breaks 8.7 Al–Al (2.72 to 2.89 Å), 4.3 Al–Ge (2.56 Å), 4.3 Ni–Al (2.45 Å) and 4.3 Y–Ge (2.93 Å) bonds per nm², for the two new faces together.", "The slab is bare and stoichiometric. A learned potential (PET-OMat) chose its cut and starting positions, from which r²SCAN relaxed it. A reconstruction may have been missed, and no other thickness was tried."], "values": {"surface_energy_J_per_m2": 1.05, "work_function_eV": 4.12, "tensile_surface_stress_averaged_over_directions_N_per_m": 0.9, "outer_atoms_move_out_from_slab_middle_A": {"Al": -0.23}}, "structure": {"cell": {"a": 4.07, "c": 30.852}, "sites": [["Y", "3a", 0, 0, 0], ["Ni", "3b", 0, 0, 0.5], ["Al", "6c", 0, 0, 0.189], ["Al", "6c", 0, 0, 0.423], ["Ge", "6c", 0, 0, 0.2764]], "relaxed_in": "r²SCAN", "starting_structure": "a calculated one from the Open Quantum Materials Database", "slab": {"atoms": 32, "thickness_A": 12.8, "surface_cell": {"a": 4.07, "b": 11.31, "gamma": 90.0}}}, "ground_state": {"method": "r²SCAN", "program": "dft", "energy_above_hull_meV_per_atom": 0, "magnetic_order": "none"}, "run_times": {"this_property": ["The learned potential PET-OMat, first guess at the structure, which DFT may not use (8 atoms): 10 s on 4 vCPUs (AMD EPYC).", "The learned potential PET-OMat, screening and relaxations of candidate slabs, 3 runs (at most 112 atoms): from 18 s (1 face) to 3.7 min (13 faces) on 16 vCPUs, summing to 5.3 min.", "r²SCAN relaxation in a fixed cell, 5 runs (cell with vacuum): from 16 s (16 atoms, 81 k-points, 5 steps) to 66 s (24 atoms, 36 k-points, 6 steps) on 16 vCPUs (AMD EPYC), summing to 3.8 min.", "r²SCAN single point, 10 runs: from 12 s (16 atoms, 196 k-points, cell with vacuum) to 65 s (32 atoms, 112 k-points, cell with vacuum) on 16 vCPUs (AMD EPYC), summing to 6.7 min.", "Together these used 4.2 vCPU-hours.", "These runs were for 5 cuts of its faces together."]}}